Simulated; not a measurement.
{"formula": "Zr5Co4Pt", "space_group": "P4/mmm", "property": "electric field gradients and quadrupole couplings", "method": {"name": "r²SCAN", "program": "dft", "known_error": "These runs use the DFT code's usual PAW data, as the ground state did."}, "notes": ["The gradients are for atoms at rest. Vzz is the tensor's principal value of largest size. A coupling is the size of eQVzz/h, for the isotope's tabulated quadrupole moment Q (Stone, IAEA, INDC(NDS)-0833, 2021). A site's number counts its element's sites in the structure's order.", "Spin–orbit coupling is left out, which can move the gradients at and beside Pt. In our tests it moved some heavy elements' by next to nothing, and Bi's in Bi₂Se₃ by over half.", "We haven't compared a gradient at Pt with measurement, so the known error doesn't cover it.", "The gradients are those of the magnetic state, whose order, uneven filling of the orbitals or slight distortion can give a site a gradient or an asymmetry that the structure's symmetry forbids. Where it makes a site's atoms differ, the largest is given. An NQR line leaves out the hyperfine field of that order, which would split it.", "The remaining notes are on the crystal's structure and ground state.", "r²SCAN puts the magnetic metals Cr, Fe and Co too low in energy beside many of their compounds, so one that has been made can seem unstable, most of all where that element is among its competing phases.", "r²SCAN can give a metal moments that are too large, or that the real one lacks, and can choose the wrong order."], "caution": "The crystal's structure or ground state is in some doubt; see the notes after the results.", "structure": {"cell": {"a": 3.239, "c": 16.203}, "sites": [["Zr", "1a", 0, 0, 0], ["Zr", "2g", 0, 0, 0.1963], ["Zr", "2g", 0, 0, 0.3931], ["Co", "2h", 0.5, 0.5, 0.0981], ["Co", "2h", 0.5, 0.5, 0.295], ["Pt", "1d", 0.5, 0.5, 0.5]], "relaxed_in": "r²SCAN", "starting_structure": "a guess, made by putting other elements into a known structure and scaling its cell"}, "values": {"sites": {"Zr1": {"Vzz_1e21_V_per_m2": 0.7, "asymmetry": 0.0, "isotope": "91Zr", "quadrupole_coupling_size_MHz": 2.99, "highest_NQR_line_MHz": 0.898}, "Zr2": {"Vzz_1e21_V_per_m2": null}, "Zr3": {"Vzz_1e21_V_per_m2": 0.67, "asymmetry": 0.0, "isotope": "91Zr", "quadrupole_coupling_size_MHz": 2.86, "highest_NQR_line_MHz": 0.859}, "Co1": {"Vzz_1e21_V_per_m2": -0.61, "asymmetry": 0.0, "isotope": "59Co", "quadrupole_coupling_size_MHz": 6.18, "highest_NQR_line_MHz": 1.32}, "Co2": {"Vzz_1e21_V_per_m2": 0.96, "asymmetry": 0.0, "isotope": "59Co", "quadrupole_coupling_size_MHz": 9.78, "highest_NQR_line_MHz": 2.1}, "Pt": {"Vzz_1e21_V_per_m2": -15.0, "asymmetry": 0.0, "Vzz_axis": "along c"}}}, "ground_state": {"method": "r²SCAN", "program": "dft", "energy_above_hull_meV_per_atom": 45, "magnetic_order": "antiferromagnetic", "kind_of_order_is_decided_in_this_method": false}, "notes_on_the_results": {"notes": ["In 10²¹ V/m², Vzz comes out as under 0.005 in size at Zr2. That isn't given as a value, since it changes much with the k-points.", "By Löwdin's projections in the DFT code, Pt's d orbitals hold 8.93 electrons, and dxy + dx²−y² − (dxz + dyz)/2 − dz² is +0.05, with z along the axis of Vzz. These counts move charge from anions to cations, so they compare only between sites with like neighbours, and to about 0.03 electron. A positive imbalance makes Vzz more positive, but uneven p orbitals, which aren't counted, often outweigh it.", "The gradient at Pt is what is left of large parts that cancel.", "At Zr1, Zr3, Co1 and Co2, a coarser mesh of k-points may change the gradient by up to a quarter, or by 0.04 × 10²¹ V/m² where it is small.", "The remaining notes are on the crystal's structure and ground state.", "The magnetic order is undecided, since the lowest states are too close to rank with confidence."]}, "run_times": {"this_property": ["r²SCAN single point with electric field gradients (20 atoms, 578 k-points, spin-polarised): 2.2 min on 16 vCPUs (Intel Xeon).", "r²SCAN single point with electric field gradients on a coarser k-mesh as a check (20 atoms, 242 k-points, spin-polarised): 7.2 min on 4 vCPUs (Intel Xeon).", "r²SCAN single point (20 atoms, 242 k-points, spin-polarised): 28 s on 16 vCPUs (AMD EPYC).", "Together these used 72 vCPU-minutes."]}}